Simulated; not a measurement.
{"formula": "AgNi(SO4)F", "space_group": "P-1", "property": "magnetic ground state among collinear orders", "method": {"name": "r²SCAN+U (U = 2.4 eV on Ni)", "program": "dft", "known_error": "On oxides and halides with a U in our tests, it told rightly whether a magnet has a net moment or is an antiferromagnet in 158 of 184, missed measured ordered moments by 0.3 μB on average, and gave an order to 10 of 11 that really have none. Its competing phases and elements may have used any of our builds. Put on one zero, their energies agreed within 0.13 meV per atom in nine of ten, but about one magnetic run in fifty ended in another state."}, "notes": ["The moments are spins alone, and a site's is that within a sphere whose radius is about 0.4 of its atom's shortest bond.", "A label such as Ni1 counts that element's sites, in the structure's order.", "In our tests on oxides of divalent Mn or Ni, the gap in r²SCAN with a U was mostly too narrow, by up to 1.8 eV."], "caution": "Some of these results are doubtful; see the notes after them.", "values": {"magnetic_order": "antiferromagnetic", "kind_of_order_is_decided_in_this_method": true, "net_moment_μB_per_formula_unit": 0.0, "site_moments_μB": {"Ni1": [1.72, -1.72], "Ni2": [1.72, -1.72]}, "list_of_orders": [{"order": "the ground state's order (spins opposed in all of the Ni1–Ni2 pairs at 3.59 Å, all of the Ni1–Ni1 pairs at 5.44 Å and all at 5.54 Å)", "energy_meV_per_magnetic_atom": -10.7}, {"order": "spins opposed in all of the Ni1–Ni2 pairs at 3.59 Å, none of the Ni1–Ni1 pairs at 5.44 Å and all at 5.54 Å", "energy_meV_per_magnetic_atom": -10.1}, {"order": "spins opposed in all of the Ni1–Ni2 pairs at 3.59 Å, all of the Ni1–Ni1 pairs at 5.44 Å and none at 5.54 Å", "energy_meV_per_magnetic_atom": -9.9}, {"order": "parallel spins", "energy_meV_per_magnetic_atom": 0}]}, "structure": {"cell": {"a": 5.439, "b": 5.538, "c": 7.182, "alpha": 107.72, "beta": 102.85, "gamma": 104.92}, "sites": [["Ag", "2i", 0.3445, 0.6619, 0.2089], ["Ni", "1a", 0, 0, 0], ["Ni", "1b", 0, 0, 0.5], ["S", "2i", 0.3113, 0.6831, 0.7311], ["O", "2i", 0.1115, 0.6871, 0.8428], ["O", "2i", 0.2445, 0.4072, 0.5788], ["O", "2i", 0.3192, 0.8771, 0.6254], ["O", "2i", 0.4185, 0.2395, 0.1154], ["F", "2i", -0.041, 0.1156, 0.7701]], "relaxed_in": "r²SCAN+U (U = 2.4 eV on Ni)", "starting_structure": "a calculated one from the Open Quantum Materials Database"}, "ground_state": {"method": "r²SCAN+U", "program": "dft", "energy_above_hull_meV_per_atom": 19}, "notes_on_the_results": {"notes": ["By their coarse meshes of k-points, the list's energies can be several meV off.", "Spins are opposed in all of the Ni1–Ni2 pairs at 3.59 Å. The spins form alternating (1 −1 2) layers, 2.7 Å apart.", "This is the lowest state found from 13 collinear starts. The list's distances and energies, per Ni, are from rougher runs with fewer k-points, on the structure relaxed from parallel spins. With the full k-points, and relaxed only where that promised a gain, this state lies 10.7 meV per Ni below parallel spins. Relaxing this order promised next to no gain, so its structure is the one to which the parallel start relaxed. The list leaves out further states, from −9.0 up."]}}